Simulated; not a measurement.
{"formula": "Mo2Ni6Ir", "space_group": "Fmmm", "property": "plasma frequency and Fermi velocity", "method": {"name": "r²SCAN", "program": "The DFT code and BoltzTraP2 26.3.1", "known_error": "In our tests on 28 metals, its plasma frequencies missed the measured ones by 13% in the median and were mostly too high, most of all in the magnets Fe and FeSn, at 1.7 and 2.6 times the measured."}, "notes": ["BoltzTraP2 interpolated the bands from 790 irreducible k-points. The sums over the Fermi surface are at 300 K, without spin–orbit coupling. The plasma frequency is Drude's, unscreened. All electrons are taken to have one mean free path λ, which isn't calculated. Correlations that make electrons heavier are left out."], "structure": {"cell": {"a": 3.695, "b": 10.502, "c": 11.137}, "sites": [["Mo", "8i", 0, 0, 0.3363], ["Ni", "8h", 0, 0.3269, 0], ["Ni", "16m", 0, 0.1699, 0.1684], ["Ir", "4a", 0, 0, 0]], "relaxed_in": "r²SCAN", "starting_structure": "a calculated one from the Alexandria database"}, "values": {"plasma_frequency_eV": 4.72, "rms_fermi_velocity_1e5_m_per_s": 3.23, "resistivity_times_mean_free_path_1e-16_ohm_m2": 8.05, "lowest_plasma_frequency_eV": 4.27, "highest_plasma_frequency_eV": 4.97, "resistivity_times_mean_free_path_along_best_axis_1e-16_ohm_m2": 7.13, "resistivity_times_mean_free_path_along_worst_axis_1e-16_ohm_m2": 9.67}, "ground_state": {"method": "r²SCAN", "program": "dft", "energy_above_hull_meV_per_atom": 109, "magnetic_order": "none"}, "notes_on_the_results": {"notes": ["The plasma frequency is 4.97 eV along a, 4.89 along c and 4.27 along b, with a root mean square of 4.72. On their own k-mesh, these sums have 0.98 states per eV and atom at the Fermi level.", "The resistivity times λ is 7.13 × 10⁻¹⁶ Ω m² along a, 7.75 along c and 9.67 along b, with a harmonic mean of 8.05."]}, "run_times": {"this_property": ["r²SCAN single point with band energies (9 atoms, 375 k-points, bands at 121 k-points): 28 s on 4 vCPUs (Intel Xeon).", "r²SCAN single point with band energies, 4 runs (9 atoms, 375 k-points): from 7 s (bands at 350 k-points) to 28 s (bands at 790 k-points) on 16 vCPUs, summing to 71 s.", "BoltzTraP2, band interpolation and Boltzmann transport, 3 runs (9 atoms): from 5 s (8 bands, 121 irreducible k-points) to 9 s (9 bands, 790 irreducible k-points) on 4 vCPUs (AMD EPYC), summing to 19 s.", "Together these used 22 vCPU-minutes."]}}